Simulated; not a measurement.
{"formula": "Zr5AlSn2", "space_group": "I4/mcm", "property": "a calculation that gave no result", "of": {"calculation": "the vibrations' shifts with pressure"}, "method": {"name": "the vibrations' shifts with pressure, for the crystal as relaxed in r²SCAN", "program": "dft"}, "caution": "The crystal's structure or ground state is in some doubt; see the notes after the results.", "structure": {"cell": {"a": 11.233, "c": 5.538}, "sites": [["Zr", "4b", 0, 0.5, 0.25], ["Zr", "16k", 0.077, 0.2146, 0], ["Al", "4a", 0, 0, 0.25], ["Sn", "8h", 0.1637, 0.6637, 0]], "relaxed_in": "r²SCAN", "starting_structure": "a calculated one from the Materials Cloud three-dimensional crystals database, as copied in the data set Massive Atomic Diversity"}, "ground_state": {"method": "r²SCAN", "program": "dft", "energy_above_hull_meV_per_atom": 0, "magnetic_order": "ferromagnetic", "kind_of_order_is_decided_in_this_method": false}, "notes_on_the_results": {"notes": ["It was stopped before it finished.", "The remaining notes are on the crystal's structure and ground state.", "The magnetic order is undecided, since the lowest states are too close to rank with confidence. DFT often gives a metal weak moments that the real one lacks, so this one's may not be real."]}, "run_times": {"this_calculation": ["r²SCAN relaxation in a fixed cell, 5 runs (16 atoms, 320 k-points, spin-polarised): from 39 s (1 step) to 2.5 min (3 steps) on 16 vCPUs, summing to 6.2 min.", "r²SCAN finite-difference Γ-point phonons with their ground state (16 atoms, 320 k-points, spin-polarised): 64 min on 16 vCPUs (Intel Xeon).", "r²SCAN finite-difference Γ-point phonons with their ground state, unfinished (16 atoms, 320 k-points, spin-polarised): 5.0 h on 16 vCPUs (AMD EPYC).", "Together these used 99 vCPU-hours."]}}